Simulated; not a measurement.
{"material": "amorphous SiO₂/largely crystalline HfO₂ with an oxide layer of 75% Ti and 25% Lu", "family": "dipole layers between amorphous silica and largely crystalline hafnia", "design": {"dopant": "Ti", "codopant": "Lu", "share": 25}, "added_cations_1e14_per_cm2": {"Lu": 1.81, "Ti": 5.44}, "method": "Learned potentials made this structure. NEP89 quenched the two films, and PET-MAD relaxed them, and then, with every mass set to 25 u, melted the middle of the stack at 5000 K, held it at 3200 K for 4.5 ps, cooled it to 1400 K in 9 ps and then to 100 K, and relaxed it. r²SCAN at 500 eV (PAW, Γ point, dipole correction) then relaxed it for up to 12 steps, towards 0.12 eV/Å. Atoms tagged 0 stayed where the potentials put them, and those tagged 2 moved as one body. The undoped stacks' and crystalline oxides' values were calculated beforehand in the DFT code, with the same PAW files. A threshold shift is the vacuum step of a blank, which is the same stack with a layer of HfO₂, less this stack's.", "check_against_measurements": "This method missed its check: for six elements, differences between mean shifts were 0.32 V off, where 0.25 was allowed and predicting no change gives 0.44. That supports a large change's direction, and not its size. The other quantities are unchecked. No measured shift was compared for Lu. Measured with Ti alone, in other stacks: about +0.25 V for 1 nm of its oxide (Maeng et al., Applied Physics Letters 96, 082905, 2010).", "limits": "There is no silicon channel, gate metal or fixed charge, and the layer was put at the interface by hand. The potentials have no explicit long-range electrostatics. PET-MAD's energies favour large dipoles more than r²SCAN's do, so it probably exaggerates differences between layers. The slab's free faces can set its gap. The melt's height is fixed by an assumed volume for each oxide, which the added thickness mostly repeats.", "note": "This is one small glass. Its step scatters from glass to glass by 0.6 to 1.2 V, depending on the layer, so only the mean of many is a prediction. A state's shares are as the DFT code divides it among the atoms, and another division would give other shares.", "zero_of_the_shifts": "The blank only adds HfO₂ to HfO₂, which should shift nothing, yet its vacuum step lies 0.26 ± 0.05 V from that of the stack with no layer, for an unknown cause. So the zero of these shifts is unsure by about that much, and those from the blank were mostly more negative than the measured ones. This layer's mean shift is negative from the blank and positive from the stack with no layer, so the calculation doesn't show which way it moves a threshold.", "threshold_shift_of_all_cells_V": {"mean": -0.099, "standard_error": 0.064, "cells": 126, "mean_from_the_stack_with_no_layer": 0.167}, "r2SCAN": {"vacuum_step_hafnia_less_silica_eV": -1.368, "slab_gap_eV": 3.233, "highest_filled_state_shares": {"O": 0.9, "Si": 0.02, "Hf": 0.01, "Ti": 0.01, "Lu": 0.06}, "lowest_empty_state_shares": {"O": 0.17, "Si": 0.01, "Hf": 0.0, "Ti": 0.81, "Lu": 0.0}, "threshold_shift_V": -0.528, "largest_force_left_eV_per_angstrom": 0.085, "dopants": {"Lu": {"effective_coordination_number": 5.96, "oxygen_bond_angstrom": 2.241, "share_of_its_oxygens_on_Si": 0.5, "share_of_its_oxygens_on_Hf": 0.5}, "Ti": {"effective_coordination_number": 4.11, "oxygen_bond_angstrom": 1.838, "share_of_its_oxygens_on_Si": 0.36, "share_of_its_oxygens_on_Hf": 0.45}}, "Si_O_Si_bridges": 42, "oxygens_on_one_Si": 12, "O_O_bonds": 0}, "structure_from_the_learned_potentials": {"cell_angstrom": [10.5, 10.5, 29.0], "elements": "O O O O Si Si O Si Si Si Si O O Si O O O O Si O O O Si O O O Si Si O Si Si Si Si O O O O Si O O O Si O Si O O O O Si O O O O O O Si Si O Si O O O O O Si O O O O Si O O Hf O O O O O O O O O O O O O O Hf O Hf O Hf O O Hf O O O O O Hf Hf O Hf O O O O O Hf O Hf Hf Hf O Hf O Hf O Hf O O O O O O Hf Hf Hf O Hf O O O Hf Hf Hf O O O O Hf Hf O Ti O O O Ti O O Lu O Ti O O O Ti O Ti O Ti Lu O O O O", "tags": "11100110101111110100100100100100010101110111101110000011010011101010010111211112112221122211221212112121222222211222121212121112221211212112111211111111111111111111111", "positions_angstrom": [[1.665, 4.192, 11.118], [0.369, 6.038, 12.766], [8.56, 9.301, 16.199], [1.158, 9.436, 7.297], [10.282, 9.322, 8.103], [6.266, 5.846, 15.099], [3.132, 10.381, 12.594], [3.871, 9.848, 6.611], [1.051, 3.606, 12.482], [7.702, 5.45, 6.562], [3.789, 0.238, 9.488], [4.293, 6.636, 11.195], [1.1, 6.633, 10.328], [7.83, 6.54, 11.824], [2.39, 2.824, 16.319], [8.126, 5.114, 12.569], [6.388, 6.367, 6.363], [0.124, 8.548, 12.041], [8.786, 3.986, 8.956], [4.925, 8.612, 6.441], [10.284, 4.511, 9.261], [4.45, 1.598, 8.932], [5.206, 7.167, 7.124], [9.64, 3.098, 15.546], [5.641, 7.363, 8.689], [8.546, 9.056, 5.523], [4.359, 6.842, 12.825], [4.771, 2.083, 7.419], [7.656, 3.997, 5.828], [1.163, 5.084, 9.852], [1.164, 9.407, 5.685], [3.706, 4.853, 8.019], [9.131, 0.048, 5.926], [4.815, 4.961, 9.218], [3.899, 6.18, 7.084], [8.152, 3.568, 10.362], [9.299, 10.493, 7.556], [8.462, 3.675, 11.962], [5.94, 0.07, 12.855], [5.496, 5.996, 13.637], [9.624, 7.906, 7.642], [10.095, 9.826, 11.198], [2.912, 6.671, 13.532], [8.345, 3.781, 16.169], [4.685, 9.933, 10.598], [0.422, 7.996, 5.277], [2.475, 0.8, 10.263], [6.711, 6.174, 10.729], [5.345, 6.322, 9.951], [3.931, 3.467, 7.188], [6.352, 2.299, 7.287], [4.395, 0.877, 6.376], [0.125, 0.099, 5.22], [2.744, 9.601, 5.426], [7.477, 2.427, 16.548], [2.061, 0.802, 11.818], [9.46, 7.758, 6.007], [8.582, 10.359, 11.309], [7.792, 2.586, 6.634], [8.871, 6.288, 5.787], [7.606, 7.772, 12.79], [7.515, 2.55, 12.605], [9.13, 6.785, 10.877], [8.246, 1.367, 5.644], [4.628, 9.836, 12.234], [8.867, 2.793, 7.845], [0.501, 0.491, 11.855], [2.251, 5.004, 8.718], [7.91, 5.144, 8.168], [0.081, 7.021, 11.528], [3.472, 9.816, 8.199], [10.488, 9.506, 9.669], [1.686, 2.532, 18.377], [3.148, 7.58, 18.292], [1.375, 9.474, 23.778], [8.554, 4.558, 17.674], [0.684, 4.302, 18.169], [2.652, 0.726, 18.322], [3.308, 4.328, 18.14], [6.618, 5.975, 23.78], [3.141, 9.436, 20.096], [0.053, 1.403, 17.824], [1.69, 7.723, 21.961], [9.433, 9.478, 23.728], [9.429, 5.983, 23.735], [8.305, 2.584, 19.964], [0.337, 2.509, 20.003], [5.47, 0.726, 23.349], [4.22, 4.233, 21.768], [8.062, 5.979, 22.258], [5.6, 6.008, 19.953], [4.586, 7.843, 19.645], [4.22, 0.726, 21.763], [6.945, 4.228, 21.965], [7.06, 5.946, 18.471], [6.944, 0.727, 21.964], [3.057, 5.85, 20.165], [4.176, 5.986, 23.726], [8.303, 5.897, 20.062], [8.104, 0.605, 18.204], [5.474, 4.227, 23.352], [4.238, 0.756, 19.652], [6.944, 7.728, 21.967], [4.557, 4.219, 19.765], [1.693, 0.726, 21.961], [9.472, 0.727, 21.774], [9.432, 2.477, 23.729], [6.619, 9.478, 23.78], [1.69, 4.23, 21.955], [2.808, 9.475, 22.244], [4.177, 9.478, 23.718], [9.669, 0.784, 19.595], [1.999, 9.298, 18.042], [0.227, 0.725, 23.356], [9.471, 4.23, 21.776], [5.469, 7.727, 23.353], [8.601, 7.612, 18.041], [0.228, 4.226, 23.356], [6.004, 7.611, 18.133], [0.225, 7.724, 23.359], [0.368, 9.598, 19.492], [1.374, 5.972, 23.779], [8.347, 9.359, 20.06], [1.374, 2.479, 23.772], [5.119, 1.361, 17.8], [3.025, 2.576, 20.06], [6.835, 2.301, 18.498], [2.81, 5.977, 22.247], [8.06, 9.477, 22.257], [4.177, 2.478, 23.717], [9.75, 4.258, 19.619], [6.618, 2.477, 23.776], [5.605, 9.708, 19.347], [6.122, 9.89, 16.238], [8.062, 2.477, 22.255], [9.796, 7.83, 19.701], [2.809, 2.479, 22.242], [5.544, 2.367, 20.081], [7.382, 4.668, 15.211], [9.472, 7.724, 21.774], [0.346, 6.027, 19.954], [1.858, 5.948, 18.524], [7.209, 9.228, 17.95], [4.219, 7.726, 21.765], [1.387, 6.057, 14.338], [2.058, 2.221, 12.669], [4.79, 8.416, 12.998], [2.22, 5.747, 16.162], [2.865, 2.537, 14.608], [7.014, 7.173, 15.559], [6.082, 4.163, 18.336], [9.226, 1.036, 16.149], [0.109, 7.112, 15.164], [7.646, 0.765, 12.604], [10.008, 3.243, 12.261], [0.623, 9.618, 16.492], [5.134, 5.574, 16.256], [10.045, 8.188, 16.488], [1.464, 4.14, 13.956], [3.595, 4.602, 16.282], [3.961, 1.115, 14.83], [4.536, 0.282, 16.348], [7.126, 8.928, 14.48], [3.417, 9.481, 16.595], [8.405, 0.318, 14.109], [0.635, 7.559, 17.977], [4.039, 3.824, 14.635]]}, "structure_after_r2SCAN": {"cell_angstrom": [10.5, 10.5, 29.0], "elements": "O O O O Si Si O Si Si Si Si O O Si O O O O Si O O O Si O O O Si Si O Si Si Si Si O O O O Si O O O Si O Si O O O O Si O O O O O O Si Si O Si O O O O O Si O O O O Si O O Hf O O O O O O O O O O O O O O Hf O Hf O Hf O O Hf O O O O O Hf Hf O Hf O O O O O Hf O Hf Hf Hf O Hf O Hf O Hf O O O O O O Hf Hf Hf O Hf O O O Hf Hf Hf O O O O Hf Hf O Ti O O O Ti O O Lu O Ti O O O Ti O Ti O Ti Lu O O O O", "tags": "11100110101111110100100100100100010101110111101110000011010011101010010111211112112221122211221212112121222222211222121212121112221211212112111211111111111111111111111", "positions_angstrom": [[1.645, 4.198, 11.117], [0.217, 5.949, 12.7], [8.124, 9.128, 16.175], [1.158, 9.436, 7.297], [10.282, 9.322, 8.103], [5.982, 5.685, 15.037], [2.963, 10.298, 12.531], [3.871, 9.848, 6.611], [0.961, 3.591, 12.435], [7.702, 5.45, 6.562], [3.741, 0.254, 9.477], [4.166, 6.646, 11.128], [1.023, 6.634, 10.315], [7.735, 6.467, 11.826], [2.075, 2.658, 16.266], [8.035, 5.037, 12.565], [6.388, 6.367, 6.363], [-0.015, 8.495, 12.039], [8.786, 3.986, 8.956], [4.925, 8.612, 6.441], [10.282, 4.486, 9.269], [4.45, 1.598, 8.932], [5.206, 7.167, 7.124], [9.273, 2.875, 15.512], [5.641, 7.363, 8.689], [8.546, 9.056, 5.523], [4.16, 6.787, 12.766], [4.771, 2.083, 7.419], [7.656, 3.997, 5.828], [1.154, 5.087, 9.845], [1.164, 9.407, 5.685], [3.706, 4.853, 8.019], [9.131, 0.048, 5.926], [4.807, 4.948, 9.208], [3.899, 6.18, 7.084], [8.098, 3.551, 10.331], [9.299, 10.493, 7.556], [8.382, 3.608, 11.935], [5.764, 0.019, 12.848], [5.244, 5.876, 13.569], [9.624, 7.906, 7.642], [9.986, 9.774, 11.18], [2.712, 6.631, 13.469], [7.967, 3.555, 16.113], [4.589, 9.903, 10.587], [0.422, 7.996, 5.277], [2.408, 0.827, 10.221], [6.6, 6.1, 10.761], [5.284, 6.323, 9.938], [3.931, 3.467, 7.188], [6.352, 2.299, 7.287], [4.395, 0.877, 6.376], [0.125, 0.099, 5.22], [2.744, 9.601, 5.426], [7.087, 2.212, 16.491], [1.938, 0.774, 11.759], [9.46, 7.758, 6.007], [8.463, 10.288, 11.258], [7.792, 2.586, 6.634], [8.871, 6.288, 5.787], [7.467, 7.698, 12.776], [7.46, 2.448, 12.561], [9.012, 6.734, 10.85], [8.246, 1.367, 5.644], [4.47, 9.782, 12.211], [8.867, 2.793, 7.845], [0.385, 0.452, 11.817], [2.251, 5.004, 8.718], [7.91, 5.144, 8.168], [-0.038, 6.979, 11.492], [3.472, 9.816, 8.199], [10.461, 9.469, 9.673], [1.274, 2.32, 18.317], [2.726, 7.386, 18.228], [0.924, 9.254, 23.716], [8.151, 4.343, 17.617], [0.292, 4.091, 18.116], [2.253, 0.508, 18.235], [2.927, 4.171, 18.087], [6.167, 5.755, 23.719], [2.697, 9.225, 20.034], [-0.336, 1.19, 17.794], [1.239, 7.503, 21.9], [8.982, 9.258, 23.667], [8.978, 5.763, 23.674], [7.879, 2.369, 19.909], [-0.079, 2.303, 19.954], [5.019, 0.506, 23.288], [3.769, 4.013, 21.706], [7.611, 5.759, 22.197], [5.173, 5.784, 19.89], [4.146, 7.62, 19.597], [3.769, 0.506, 21.701], [6.495, 4.008, 21.903], [6.622, 5.724, 18.407], [6.494, 0.507, 21.903], [2.628, 5.652, 20.105], [3.725, 5.766, 23.664], [7.868, 5.675, 19.997], [7.689, 0.387, 18.16], [5.023, 4.007, 23.291], [3.814, 0.533, 19.597], [6.493, 7.508, 21.906], [4.149, 3.993, 19.718], [1.242, 0.506, 21.899], [9.021, 0.507, 21.713], [8.981, 2.257, 23.668], [6.168, 9.258, 23.719], [1.24, 4.01, 21.894], [2.357, 9.255, 22.183], [3.726, 9.258, 23.656], [9.248, 0.581, 19.551], [1.571, 9.092, 17.963], [-0.224, 0.505, 23.294], [9.02, 4.01, 21.714], [5.019, 7.507, 23.292], [8.18, 7.399, 17.979], [-0.223, 4.006, 23.295], [5.581, 7.4, 18.097], [-0.226, 7.504, 23.298], [-0.072, 9.386, 19.438], [0.923, 5.752, 23.717], [7.901, 9.126, 20.002], [0.924, 2.259, 23.71], [4.721, 1.112, 17.756], [2.597, 2.366, 19.983], [6.418, 2.072, 18.435], [2.36, 5.757, 22.186], [7.609, 9.257, 22.195], [3.726, 2.258, 23.655], [9.333, 4.049, 19.562], [6.168, 2.257, 23.715], [5.162, 9.482, 19.31], [5.656, 9.623, 16.205], [7.611, 2.257, 22.194], [9.362, 7.619, 19.644], [2.358, 2.259, 22.181], [5.123, 2.139, 20.027], [7.027, 4.45, 15.14], [9.022, 7.504, 21.713], [-0.083, 5.821, 19.888], [1.438, 5.75, 18.467], [6.781, 9.005, 17.912], [3.768, 7.506, 21.703], [1.179, 6.006, 14.301], [1.938, 2.184, 12.623], [4.634, 8.357, 12.987], [1.937, 5.612, 16.104], [2.648, 2.404, 14.594], [6.77, 6.99, 15.482], [5.663, 3.933, 18.276], [8.868, 0.804, 16.124], [-0.179, 6.972, 15.103], [7.499, 0.66, 12.559], [9.937, 3.194, 12.189], [0.134, 9.439, 16.467], [4.852, 5.472, 16.219], [9.607, 7.978, 16.42], [1.309, 4.093, 13.934], [3.318, 4.477, 16.272], [3.68, 0.94, 14.786], [4.092, 0.039, 16.312], [6.771, 8.799, 14.431], [2.9, 9.264, 16.444], [8.188, 0.113, 14.062], [0.208, 7.351, 17.903], [3.853, 3.661, 14.671]]}, "run_times": ["melt and quench of 2 cells with the learned potential PET-MAD, 64 runs (167 atoms): 2,076 to 5,847 s each on 4 vCPUs (AMD EPYC, Intel Xeon).", "r²SCAN relaxation, 128 runs (167 atoms): 122 to 1,165 s each on 16 vCPUs (AMD EPYC, Intel Xeon).", "HSE06 single point, 4 runs (167 atoms): 754 to 1,381 s each on 16 vCPUs (Intel Xeon)."]}